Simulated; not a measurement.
{"formula": "Rb2LiPdF6", "space_group": "I4/mmm", "property": "band gap", "method": {"name": "HSE06, without phonons or spin–orbit coupling", "program": "dft", "known_error": "In our one test on a magnet of a 4d or 5d metal HSE06's gap was about 2 eV wider than the measured one, and in 44 magnetic insulators of 3d metals it missed by 0.7 eV on average."}, "notes": ["Whether the gap is direct is judged in the zone of the magnetic cell, which is twice as large as the crystal's primitive cell and folds its bands.", "Excitations within a partly filled d shell can absorb light far below this gap.", "The remaining notes are on the crystal's structure and ground state.", "r²SCAN can choose the wrong magnetic order, or give one to a crystal that really has none."], "values": {"band_gap_eV": 2.82, "gap_type": "indirect", "least_direct_gap_eV": 2.85, "sizes_of_the_largest_moments_within_atomic_spheres_μB": {"Pd": 0.62, "F": 0.11}}, "structure": {"cell": {"a": 5.852, "c": 8.336}, "sites": [["Rb", "4d", 0, 0.5, 0.25], ["Li", "2a", 0, 0, 0], ["Pd", "2b", 0, 0, 0.5], ["F", "4e", 0, 0, 0.236], ["F", "8h", 0.262, 0.262, 0]], "relaxed_in": "r²SCAN", "starting_structure": "a calculated one from the Alexandria database"}, "ground_state": {"method": "r²SCAN", "program": "dft", "energy_above_hull_meV_per_atom": 13, "band_gap_eV": 1.11, "magnetic_order": "antiferromagnetic"}, "run_times": {"this_property": ["HSE06 single point (20 atoms, 32 k-points, spin-polarised): 28 s on 16 vCPUs (Intel Xeon)."]}}